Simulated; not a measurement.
{"formula": "Y3RuIr2", "space_group": "P-3m1", "property": "relaxed structure and formation energy", "method": {"name": "r²SCAN", "program": "our DFT code", "known_error": "On alloys and other crystals with few anions or none in our tests, it missed measured formation enthalpies by 0.05 eV per atom and volumes by 1.5% on average. Its competing phases and elements may have used any of our builds. Put on one zero, their energies agreed within 0.13 meV per atom in nine of ten, but about one magnetic run in fifty ended in another state."}, "notes": ["A learned potential took the relaxation's first steps, and DFT finished it. No distortion of lower symmetry was looked for, except any that an order of spins or orbitals brings, so the crystal may be unstable against one.", "The values with spin–orbit coupling rest on a further run, with no atom moved. All the others leave it out. In our tests on six compounds, our DFT code and VASP differed by 0.01 eV per atom on average in the coupling's effect on the formation energy.", "The hull is built from a list of measured and predicted phases of these elements, in the same method. Most of those were relaxed by a learned potential and then loosely by DFT, which in a few left the potential's cell as it was.", "In our tests the cohesive energies of 22 transition metals missed by 0.4 eV per atom on average, and a compound carries its elements' errors in proportion.", "The states at the Fermi level are averaged over about 0.1 eV.", "A label such as Y1 counts that element's sites, in the structure's order.", "The formation energy is relative to hcp Y (ferromagnetic in r²SCAN, unlike the real metal; the moments lower that metal by about 40 meV per Y atom), hcp Ru and fcc Ir.", "Our list of phases has no other structure of this formula, so none was compared."], "structure": {"cell": {"a": 4.816, "c": 5.901}, "sites": [["Y", "1a", 0, 0, 0], ["Y", "2d", "1/3", "2/3", 0.3337], ["Ru", "1b", 0, 0, 0.5], ["Ir", "2d", "1/3", "2/3", 0.8302]], "relaxed_in": "r²SCAN", "before_relaxation": {"source": "a guess, made by putting other elements into another crystal's structure, and relaxing or resizing it with learned potentials", "space_group": "P-3m1", "cell": {"a": 4.818, "c": 5.898}, "sites": [["Y", "1a", 0, 0, 0], ["Y", "2d", "1/3", "2/3", 0.3343], ["Ru", "1b", 0, 0, 0.5], ["Ir", "2d", "1/3", "2/3", 0.8278]]}}, "values": {"formation_energy_eV_per_atom": -0.707, "energy_above_hull_meV_per_atom": 21, "cohesive_energy_eV_per_atom": 6.19, "band_gap_eV": 0.0, "states_at_fermi_level_per_eV_per_atom": 0.36, "unenhanced_sommerfeld_coefficient_mJ_per_K2_per_mol_of_atoms": 0.85, "density_g_per_cm3": 10.54, "volume_Å3_per_atom": 19.76, "magnetic_order": "none", "formation_energy_with_spin_orbit_eV_per_atom": -0.69, "band_gap_with_spin_orbit_eV": 0.0, "states_at_fermi_level_with_spin_orbit_per_eV_per_atom": 0.38, "dimensions_of_bonding": 3, "is_polar": false, "nearest_neighbours_Å": {"Y–Ir": 2.93, "Y–Ru": 2.95}, "neighbours": {"Y1": "2 Ru at 2.95 Å, 6 Ir at 2.96 Å and 6 Y at 3.41 Å", "Y2": "5 Ir (1 at 2.93, 3 at 2.94 and 1 at 2.97 Å), 3 Ru at 2.95 Å and 6 Y (3 at 3.40 and 3 at 3.41 Å)", "Ru": "8 Y at 2.95 Å and 6 Ir at 3.40 Å", "Ir": "8 Y at 2.93 to 2.97 Å, 3 Ru at 3.40 Å and 3 Ir at 3.43 Å"}, "lowest_mixture_of_other_formulas": [{"formula": "Y4Ir3", "space_group": "R-3m", "share_of_atoms": 0.518, "formation_energy_eV_per_atom": -0.859, "structure_is_from": "Alexandria"}, {"formula": "Y2Ru3Ir", "space_group": "P6_3/mmc", "share_of_atoms": 0.333, "formation_energy_eV_per_atom": -0.479, "structure_is_by_analogy": true}, {"formula": "Y5Ir3", "space_group": "P4/ncc", "share_of_atoms": 0.148, "formation_energy_eV_per_atom": -0.832, "structure_is_from": "the Materials Project"}], "energy_above_that_mixture_meV_per_atom": 21}, "notes_on_the_results": {"notes": ["The relaxed crystal is itself among the listed phases, one built by analogy with a form of Er₃RuIr₂.", "No lower state came from starting with parallel or opposed spins."]}, "run_times": {"relaxation_and_ground_state": ["The learned potential PET-MAD, first guess at the structure, which DFT may not use (6 atoms): 13 s on 4 vCPUs (Intel Xeon).", "Our DFT code, r²SCAN single point, 7 runs: from 5 s (6 atoms, 288 k-points, light settings) to 14 s (12 atoms, 144 k-points, spin-polarised, light settings) on 4 vCPUs (AMD EPYC), summing to 64 s.", "Our DFT code, r²SCAN single point, 2 runs (12 atoms, 144 k-points, spin-polarised, light settings): 10 to 12 s each on 16 vCPUs (AMD EPYC).", "Our DFT code, r²SCAN relaxation (6 atoms, 448 k-points, 4 steps): 16 s on 4 vCPUs (AMD EPYC).", "Our DFT code, r²SCAN single point with band energies (6 atoms, 448 k-points, bands at 227 k-points): 12 s on 4 vCPUs (AMD EPYC).", "Our DFT code, r²SCAN single point with density of states (6 atoms, 144 k-points, 1,152-point k-mesh for the density of states): 8 s on 4 vCPUs (AMD EPYC).", "Our DFT code, r²SCAN+SOC single point with density of states (6 atoms, 144 k-points, 1,152-point k-mesh for the density of states): 11 s on 16 vCPUs (AMD EPYC).", "Together these used 16 vCPU-minutes."]}}